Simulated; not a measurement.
{"formula": "RbTlSiSe2S", "space_group": "C2/m", "property": "Bader charges", "method": {"name": "r²SCAN+rVV10, with Bader's analysis of the density", "program": "our DFT code", "known_error": "In our tests on over 100 crystals, our DFT code's and VASP's mean charges of an element differed by 0.01 e in the median, and by about 0.3 e at most, in perchlorates, where our DFT code's match a calculation with all the electrons."}, "notes": ["A Bader charge is not an oxidation state: in a salt it's usually smaller, and in an alloy it also counts how the atoms share the space.", "Our own script averages the atoms' charges, and gives any maximum of the density on a bond between two like atoms of a non-metal or metalloid to those atoms.", "The values leave out spin–orbit coupling.", "The remaining notes are on the crystal's structure and ground state.", "The gap in r²SCAN+rVV10 is typically 20 to 30% too narrow, by our tests."], "structure": {"cell": {"a": 13.2, "b": 6.852, "c": 9.712, "beta": 125.51}, "sites": [["Rb", "4i", 0.2177, 0, 0.8311], ["Tl", "4i", 0.3964, 0, 0.6119], ["Si", "4i", 0.1094, 0, 0.1777], ["Se", "4i", 0.1024, 0, 0.4011], ["Se", "4i", 0.3027, 0, 0.244], ["S", "4g", 0, 0.236, 0]], "relaxed_in": "r²SCAN+rVV10", "starting_structure": "a calculated one from the Open Quantum Materials Database"}, "values": {"mean_charges_e": {"Rb": 0.82, "Tl": 0.55, "Si": 2.44, "Se": -1.2, "S": -1.42}, "mean_basin_volumes_Å3": {"Rb": 28.6, "Tl": 32.2, "Si": 7.2, "Se": 39.1, "S": 32.5}}, "ground_state": {"method": "r²SCAN+rVV10", "program": "our DFT code", "energy_above_hull_meV_per_atom": 0, "magnetic_order": "none"}, "notes_on_the_results": {"notes": ["The remaining notes are on the crystal's structure and ground state.", "The crystal's relaxation began in space group P-1 with 12 atoms in the primitive cell, and ended within 0.03 Å of the higher symmetry of space group C2/m."]}, "run_times": {"this_property": ["Our DFT code, r²SCAN+rVV10 single point with Bader charges (12 atoms, 120 k-points): 16 s on 16 vCPUs (Intel Xeon)."]}}